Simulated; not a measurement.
{"formula": "LiClO4", "space_group": "Pnma", "property": "effective masses", "method": {"name": "r²SCAN without spin–orbit coupling or phonons, as the bare bands' conductivity masses, averaged over each edge's carriers at 300 K", "program": "The DFT code and BoltzTraP2 26.3.1", "known_error": "We have no test on bands as narrow as its holes', whose masses depend strongly on the functional, and whose real carriers often hop as small polarons, while in our tests the electrons' masses of 12 semiconductors were 8% off HSE06's."}, "notes": ["A carrier's mass is the harmonic mean over directions.", "The distance to the next band is the least at one k-point, among the states within 0.1 eV of the edge.", "Coordinates of k are in the reciprocal axes of the conventional cell.", "The remaining notes are on the crystal's structure and ground state.", "The gap in r²SCAN is typically 20 to 30% too narrow, by our tests."], "caution": "The crystal's structure or ground state is in some doubt; see the notes after the results.", "values": {"electron_mass_mₑ": 0.89, "electron_masses_by_direction_mₑ": {"along a": 0.72, "along b": 1.0, "along c": 1.0}, "electron_density_of_states_mass_mₑ": 0.87, "effective_density_of_conduction_states_at_300_K_per_cm3": 2e+19, "conduction_bottom_at": "Γ", "distance_to_the_next_conduction_band_eV": 0.43, "hole_mass_mₑ": 3.5, "hole_masses_by_direction_mₑ": {"along a": 2.0, "along c": 3.2, "along b": 19}, "hole_density_of_states_mass_mₑ": 6.1, "effective_density_of_valence_states_at_300_K_per_cm3": 3.8e+20, "valence_top_at": "zone-boundary point k = (0, 0.5, 0)", "distance_to_the_next_valence_band_eV": 0.0}, "structure": {"cell": {"a": 8.653, "b": 6.776, "c": 4.826}, "sites": [["Li", "4a", 0, 0, 0], ["Cl", "4c", 0.1823, 0.25, 0.4642], ["O", "4c", 0.1301, 0.25, 0.7487], ["O", "4c", 0.3508, 0.25, 0.4545], ["O", "8d", 0.128, 0.0746, 0.3274]], "relaxed_in": "r²SCAN", "starting_structure": "a measured one from the Crystallography Open Database"}, "ground_state": {"method": "r²SCAN", "program": "dft", "energy_above_hull_meV_per_atom": 64, "magnetic_order": "none"}, "notes_on_the_results": {"notes": ["Two bands meet at the valence top.", "The remaining notes are on the crystal's structure and ground state.", "Learned potentials relaxed some other structures of this formula and put them higher, and DFT didn't calculate them, so one may still be lower."]}, "run_times": {"this_property": ["r²SCAN single point with band energies, 5 runs (24 atoms, 36 k-points): from 8 s (bands at 45 k-points) to 26 s (bands at 320 k-points) on 16 vCPUs (AMD EPYC), summing to 79 s.", "r²SCAN single point with band energies (24 atoms, 36 k-points, bands at 1 k-point): 8 s on 4 vCPUs (AMD EPYC).", "BoltzTraP2, band interpolation and Boltzmann transport (24 atoms, 12 bands, 473 irreducible k-points): 5 s on 4 vCPUs (AMD EPYC).", "Together these used 22 vCPU-minutes."]}}